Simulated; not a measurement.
{"guest": "N", "face": "Ir(111)", "about": "N on the face and between the atoms under it. That bears on whether it gathers at the face of a growing film of Ir, or is buried in it. The face was cut from the crystal with a = 3.86 Å.", "coverage": "6 N atoms in the cell, or 10.3 on each nm². One goes under the face while the others stay on their sites.", "method": "Plane-wave PAW DFT in VASP 6.6.1, with its usual datasets at 450 eV. rev-vdW-DF2 made the structures, from the proposals of the learned potential PET-MAD. RPBE, BEEF-vdW and r²SCAN+rVV10 are single points on those, with all lengths scaled to each one's own lattice. The face is an ideal one, in a small cell with no other defect, and energies are electronic unless they say otherwise. The slab is Ir54, 11.1 Å thick with its lowest 18 atoms held, in a cell of 0.58 nm² by 24.6 Å. Its k-mesh is 3×3 for structures and 4×4 shifted for energies, which are extrapolated from a Gaussian smearing of 0.2 eV, and have a dipole correction. The slab's runs have no spin, and each state was tested for a magnet from one start in rev-vdW-DF2. Against rev-vdW-DF2's, lengths are +0.7% in RPBE, +0.6% in BEEF-vdW, -0.4% in r²SCAN+rVV10. A depth is measured from the surface that a ball of radius 4 Å traces as it rolls over the film's nuclei. An atom is on the face where that is negative, shallow down to 2.15 Å, and deep from there to 4.3 Å.", "search": "PET-MAD relaxed 64 layers on the lone atom's sites, and DFT 3 of them. The layer is the lowest whose atoms all stay apart and on the face. The atom that goes under is PET-MAD's most weakly bound, among those whose removal moves no other by over 0.9 Å, if there are any. PET-MAD relaxed 326 starts of that atom, on the face and under it, and found 63 minima that leave the other atoms on their sites. DFT relaxed the lowest few of each zone. A zone's state is the lowest that ended there. Any structure in which whole planes of the film had slid was set aside, even if lower, since these values are for the unfaulted film. PET-MAD then tried 96 bands between near minima, and 48 pushes of the atom. A top is the highest saddle that DFT converged on the lowest route that was found between two states, and was followed down on both sides. A route may begin at any site on the face whose depth is less than −0.8 Å, since moves along the face are taken to be easier. A lower state or route may exist, and a hop this near the face needn't have the bulk's barrier. Last, as a test, each buried state with a film atom over 0.6 Å off its clean site was shaken at random, by about 0.08 Å an atom, and relaxed again. One such shake can miss an unstable state.", "known_errors": ["Our check against measurements, mostly quoted ones, had only lone atoms in pure metals, with no halogen and only two on a lattice site. It added the interstitials' zero-point energies. For the deepest H's energy against the enthalpy of solution in the bulk, in 14 cases (H), rev-vdW-DF2 was off by a mean 0.11 eV (24% of their mean size), and by 21% in the changes between them, which met our mark. The first figure is 42% in RPBE, 52% in BEEF-vdW and 23% in r²SCAN+rVV10. For the face's state against the deepest, beside the enthalpy of segregation, in 15 cases (C, S, Si and H), rev-vdW-DF2 was off by a mean 0.29 eV (23% of their mean size), and by 56% in the changes between them, which missed our mark. The first figure is 25% in RPBE, 25% in BEEF-vdW and 30% in r²SCAN+rVV10. Those on a lattice site were off by 0.70 eV (50%) and 0.75 eV (79%), against measurements that we had marked beforehand as weak.", "For the barriers against measured ones, most of which are of diffusion in the bulk and were set beside the inner hop's, in 15 cases (C, H, N and O), rev-vdW-DF2 was off by a mean 0.24 eV (18% of their mean size), and by 34% in the changes between them, which missed our mark. The first figure is 17% in RPBE, 19% in BEEF-vdW and 19% in r²SCAN+rVV10.", "In random samples, the differences between a case's states and tops moved by a mean 0.01 eV (1% of their mean size) and at most 0.10 eV, in 174 cases, with two more k-points each way in rev-vdW-DF2. Lone atoms' formation energies then moved by a mean 0.01 eV (1% of their mean size) and at most 0.14 eV, in 171 cases. The Bader charges' grid wasn't tested.", "Our DFT code, a second code with its own datasets, differed on the energies between states and tops by a mean 0.02 eV (1% of their mean size) and at most 0.14 eV, in 122 cases, and in r²SCAN+rVV10 by a mean 0.02 eV (1% of their mean size) and at most 0.15 eV, in 122 cases. It didn't repeat the formation energies.", "On lattice sites, a larger slab moved those differences in rev-vdW-DF2 by a mean 0.11 eV (13% of their mean size) and at most 0.53 eV, in 18 cases, and the formation energies by a mean 0.09 eV (5% of their mean size) and at most 0.59 eV, in 20 cases.", "Between the atoms, a larger slab moved those differences in rev-vdW-DF2 by a mean 0.08 eV (4% of their mean size) and at most 0.37 eV, in 9 cases, and the formation energies by a mean 0.05 eV (4% of their mean size) and at most 0.20 eV, in 9 cases.", "With three times the starts, on the same potential, 1 of 119 states and 1 of 15 tops were new or over 0.05 eV lower."], "states": {"on the face": {"mean_formation_energy_eV": {"from": "NH3 less 3/2 H2, in the gas", "rev-vdW-DF2": 1.19, "RPBE": 1.54, "BEEF-vdW": 1.34, "r²SCAN+rVV10": 1.35, "range": "0.35 eV, 26% of their mean size", "signs": "agree"}, "in_rev-vdW-DF2": {"depth_Å": -1.53, "height_over_the_clean_face's_outermost_atoms_Å": 1.39, "nearest_neighbours_Å": {"Ir": [1.97, 2.01, 2.01]}, "nearest_other_guest_Å": 2.73, "bader_charge_e": -0.57, "largest_move_of_a_film_atom_Å": 0.2, "strain_energy_of_the_film_without_its_guests_on_the_structures_mesh_eV": 0.98, "wavenumbers_cm-1": "456 504 583", "it_and_its_neighbours_Å": "N 0.00 0.00 1.39; Ir -1.36 0.79 0.20; Ir -0.02 -1.57 0.12; Ir 1.35 0.80 0.12; N -2.77 1.60 1.31; N 4.06 -0.77 1.31; N 2.70 -3.13 1.31; N 1.37 2.36 1.39; N -1.37 -2.36 1.39"}}, "shallow": {"energy_over_that_on_the_face_eV": {"rev-vdW-DF2": 0.8, "RPBE": 0.88, "BEEF-vdW": 0.82, "r²SCAN+rVV10": 0.75, "range": "0.13 eV, 16% of their mean size", "signs": "agree"}, "in_rev-vdW-DF2": {"depth_Å": 1.7, "height_over_the_clean_face's_outermost_atoms_Å": -1.24, "nearest_neighbours_Å": {"Ir": [1.94, 1.95, 1.95, 1.96]}, "nearest_other_guest_Å": 3.27, "bader_charge_e": -0.78, "largest_move_of_a_film_atom_Å": 0.72, "strain_energy_of_the_film_without_its_guests_on_the_structures_mesh_eV": 2.82, "wavenumbers_cm-1": "635 646 714", "it_and_its_neighbours_Å": "N 0.00 0.00 -1.24; Ir 1.48 0.85 -2.16; Ir -1.48 0.84 -2.19; Ir 0.01 -1.70 -2.18; Ir -0.03 -0.03 0.72; N -2.71 -1.64 1.30; N -0.07 3.18 1.37; N -1.55 0.86 1.51; N 1.45 -1.01 1.52; N 2.82 1.63 1.41"}}, "deep": {"energy_over_that_on_the_face_eV": {"rev-vdW-DF2": 1.64, "RPBE": 1.63, "BEEF-vdW": 1.6, "r²SCAN+rVV10": 1.64, "range": "0.04 eV, 2% of their mean size", "signs": "agree"}, "in_rev-vdW-DF2": {"depth_Å": 2.71, "height_over_the_clean_face's_outermost_atoms_Å": -2.72, "nearest_neighbours_Å": {"Ir": [1.91, 1.91, 1.92, 1.93]}, "nearest_other_guest_Å": 4.22, "bader_charge_e": -0.81, "largest_move_of_a_film_atom_Å": 0.45, "strain_energy_of_the_film_without_its_guests_on_the_structures_mesh_eV": 3.05, "wavenumbers_cm-1": "688 698 767", "it_and_its_neighbours_Å": "N 0.00 0.00 -2.72; Ir 0.00 -0.03 -4.63; Ir -0.02 1.73 -1.91; Ir -1.53 -0.89 -2.00; Ir 1.53 -0.93 -2.00; N -4.05 -0.88 1.38; N -1.46 3.88 1.46; N -2.80 1.53 1.41; N -0.01 -0.19 1.50; N 1.50 2.37 1.50"}}}, "barriers": {"rates": "By transition-state theory for one atom, at kT/h over the highest in free energy of the top and the two states, with no tunnelling or count of equivalent paths. Only that atom vibrates, harmonically and as in rev-vdW-DF2, with modes under 50 cm⁻¹ raised to that. At a top it has the two modes across its own motion.", "°C": [200, 300, 400], "from the face to the shallow state": {"route": "PET-MAD's route has 6 saddles, of which DFT tried the highest 4. DFT tried the tops of 3 routes.", "inward": {"barrier_eV": {"rev-vdW-DF2": 2.69, "RPBE": 2.62, "BEEF-vdW": 2.55, "r²SCAN+rVV10": 2.78, "range": "0.23 eV, 9% of their mean size"}, "rev-vdW-DF2_zero_point_change_to_the_top_eV": 0.0, "rev-vdW-DF2_prefactor_at_300_°C_per_s": "6.1e+12", "log10_rate_constant_per_s": {"rev-vdW-DF2": [-15.9, -10.9, -7.3], "RPBE": [-15.2, -10.3, -6.9], "BEEF-vdW": [-14.4, -9.7, -6.3], "r²SCAN+rVV10": [-16.9, -11.7, -8.0], "range": [2.5, 2.0, 1.7]}}, "outward": {"barrier_eV": {"rev-vdW-DF2": 1.88, "RPBE": 1.74, "BEEF-vdW": 1.73, "r²SCAN+rVV10": 2.03, "range": "0.30 eV, 16% of their mean size"}, "rev-vdW-DF2_zero_point_change_to_the_top_eV": -0.03, "rev-vdW-DF2_prefactor_at_300_°C_per_s": "8.7e+12", "log10_rate_constant_per_s": {"rev-vdW-DF2": [-6.9, -3.4, -0.9], "RPBE": [-5.4, -2.1, 0.1], "BEEF-vdW": [-5.3, -2.1, 0.2], "r²SCAN+rVV10": [-8.5, -4.7, -2.0], "range": [3.2, 2.6, 2.2]}}, "top_in_rev-vdW-DF2": {"depth_Å": -0.03, "height_over_the_clean_face's_outermost_atoms_Å": -0.02, "nearest_neighbours_Å": {"Ir": [1.83, 1.88, 1.91]}, "nearest_other_guest_Å": 3.21, "bader_charge_e": -0.81, "largest_move_of_a_film_atom_Å": 0.96, "strain_energy_of_the_film_without_its_guests_on_the_structures_mesh_eV": 2.94, "wavenumbers_cm-1": "682 882", "it_and_its_neighbours_Å": "N 0.00 0.00 -0.02; Ir -0.02 -1.59 0.87; Ir 1.44 1.21 0.05; Ir -1.54 1.13 -0.05; N -2.76 1.86 1.30; N 4.02 -0.47 1.29; N 2.67 -2.86 1.34; N 1.24 2.59 1.42; N -1.67 -2.15 1.69"}, "minima_on_its_two_sides_in_rev-vdW-DF2": {"outer": {"is": "on the face", "depth_Å": -1.53, "eV_against_the_top_on_the_structures_mesh": -2.73}, "inner": {"is": "shallow", "depth_Å": 0.52, "eV_against_the_top_on_the_structures_mesh": -0.5}}}, "from the shallow state to the deep state": {"route": "PET-MAD's route has 6 saddles, of which DFT tried the highest 4. DFT tried the tops of 3 routes.", "inward": {"barrier_eV": {"rev-vdW-DF2": 2.21, "RPBE": 1.98, "BEEF-vdW": 2.0, "r²SCAN+rVV10": 2.25, "range": "0.27 eV, 13% of their mean size"}, "rev-vdW-DF2_zero_point_change_to_the_top_eV": -0.04, "rev-vdW-DF2_prefactor_at_300_°C_per_s": "9.8e+12", "log10_rate_constant_per_s": {"rev-vdW-DF2": [-10.2, -6.1, -3.2], "RPBE": [-7.7, -4.0, -1.5], "BEEF-vdW": [-7.9, -4.2, -1.6], "r²SCAN+rVV10": [-10.6, -6.5, -3.5], "range": [2.9, 2.5, 2.0]}}, "outward": {"barrier_eV": {"rev-vdW-DF2": 1.37, "RPBE": 1.23, "BEEF-vdW": 1.22, "r²SCAN+rVV10": 1.36, "range": "0.15 eV, 12% of their mean size"}, "rev-vdW-DF2_zero_point_change_to_the_top_eV": -0.05, "rev-vdW-DF2_prefactor_at_300_°C_per_s": "1.1e+13", "log10_rate_constant_per_s": {"rev-vdW-DF2": [-1.1, 1.4, 3.2], "RPBE": [0.4, 2.7, 4.3], "BEEF-vdW": [0.5, 2.8, 4.3], "r²SCAN+rVV10": [-1.0, 1.5, 3.2], "range": [1.6, 1.4, 1.1]}}, "top_in_rev-vdW-DF2": {"depth_Å": 2.74, "height_over_the_clean_face's_outermost_atoms_Å": -2.21, "nearest_neighbours_Å": {"Ir": [1.83, 1.94, 1.94]}, "nearest_other_guest_Å": 4.27, "bader_charge_e": -0.75, "largest_move_of_a_film_atom_Å": 1.08, "strain_energy_of_the_film_without_its_guests_on_the_structures_mesh_eV": 5.52, "wavenumbers_cm-1": "546 808", "it_and_its_neighbours_Å": "N 0.00 0.00 -2.21; Ir -1.31 0.76 -1.18; Ir 0.38 -1.90 -2.19; Ir 1.84 0.62 -2.19; N 3.10 -1.79 1.29; N -2.54 3.09 1.51; N -3.94 0.65 1.51; N -0.97 -1.45 1.68; N 0.78 1.56 1.68"}, "minima_on_its_two_sides_in_rev-vdW-DF2": {"outer": {"is": "shallow", "depth_Å": 1.68, "eV_against_the_top_on_the_structures_mesh": -1.94}, "inner": {"is": "deep", "depth_Å": 3.15, "eV_against_the_top_on_the_structures_mesh": -0.43}}}}, "doubts": ["Some of these results are doubtful; see the notes after them."], "notes_on_the_results": {"doubts": ["The state on the face isn't the lowest that was found. A structure with two guests bonded lies 1.70 eV lower, in rev-vdW-DF2 on the structures' mesh, and such structures weren't sought for themselves."]}, "run_times": ["rev-vdW-DF2 single points on a crystal at several volumes in VASP (1 atoms): 359 s on 16 vCPUs (AMD EPYC).", "RPBE single points on a crystal at several volumes in VASP (1 atoms): 35 s on 16 vCPUs (AMD EPYC).", "BEEF-vdW single points on a crystal at several volumes in VASP (1 atoms): 226 s on 16 vCPUs (Intel Xeon).", "r²SCAN+rVV10 single points on a crystal at several volumes in VASP (1 atoms): 80 s on 16 vCPUs (AMD EPYC).", "a search with the learned potential PET-MAD, 9 runs (54 to 60 atoms): 7 to 5,143 s each on 16 vCPUs (AMD EPYC, Intel Xeon).", "rev-vdW-DF2 relaxation of a slab in VASP, with the learned potential PET-MAD choosing the steps, 17 runs (54 to 60 atoms): 521 to 3,099 s each on 16 vCPUs (AMD EPYC, Intel Xeon).", "rev-vdW-DF2 single point on a slab in VASP, with Bader's charges by critic2, 9 runs (54 to 60 atoms): 440 to 1,082 s each on 16 vCPUs (AMD EPYC, Intel Xeon).", "RPBE, BEEF-vdW and r²SCAN+rVV10 single points on a slab in VASP, 6 runs (54 to 60 atoms): 1,886 to 3,105 s each on 16 vCPUs (AMD EPYC).", "rev-vdW-DF2 test for spin in VASP (54 atoms): 1,408 s on 16 vCPUs (AMD EPYC).", "rev-vdW-DF2 test for spin, force constants of a guest, and single point without it in VASP, 6 runs (60 atoms): 1,886 to 3,459 s each on 16 vCPUs (AMD EPYC).", "rev-vdW-DF2 search for a saddle in VASP, with the learned potential PET-MAD choosing the steps, 12 runs (60 atoms): 1,305 to 4,075 s each on 16 vCPUs (AMD EPYC, Intel Xeon).", "rev-vdW-DF2 relaxations from a saddle's two sides in VASP, with the learned potential PET-MAD choosing the steps, 2 runs (60 atoms): 4,839 to 5,626 s each on 16 vCPUs (AMD EPYC).", "rev-vdW-DF2 band between two minima in VASP, with the learned potential PET-MAD choosing the steps, 2 runs (60 atoms): 14,287 to 17,639 s each on 32 vCPUs (AMD EPYC).", "rev-vdW-DF2 relaxation of a molecule, and its single points in four functionals, in VASP, 2 runs (2 to 4 atoms): 132 to 197 s each on 16 vCPUs (AMD EPYC, Intel Xeon)."]}